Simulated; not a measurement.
{"formula": "FeCo2PtN", "space_group": "P4/mmm", "property": "relaxed structure and formation energy", "method": {"name": "r²SCAN", "program": "our DFT code", "known_error": "On magnetic metals in our tests, it missed measured formation enthalpies by 0.08 eV per atom and volumes by 2% on average. Its competing phases and elements may have used any of our builds. Put on one zero, their energies agreed within 0.13 meV per atom in nine of ten, but about one magnetic run in fifty ended in another state."}, "notes": ["A learned potential took the relaxation's first steps, and DFT finished it. No distortion of lower symmetry was looked for, except any that an order of spins or orbitals brings, so the crystal may be unstable against one.", "The values with spin–orbit coupling rest on a further run, with no atom moved and the spins started along c. All the others leave it out. In our tests on six compounds, our DFT code and VASP differed by 0.01 eV per atom on average in the coupling's effect on the formation energy.", "The hull is built from a list of measured and predicted phases of these elements, in the same method. Most of those were relaxed by a learned potential and then loosely by DFT, which in a few left the potential's cell as it was.", "In our tests the cohesive energies of 22 transition metals missed by 0.4 eV per atom on average, and a compound carries its elements' errors in proportion.", "The states at the Fermi level are averaged over about 0.1 eV.", "Our list of phases has no other structure of this formula, so none was compared.", "r²SCAN can give a metal moments that are too large, or that the real one lacks, and can choose the wrong order."], "values": {"formation_energy_eV_per_atom": -0.145, "energy_above_hull_meV_per_atom": 26, "cohesive_energy_eV_per_atom": 5.06, "band_gap_eV": 0.0, "states_at_fermi_level_per_eV_per_atom": 0.54, "unenhanced_sommerfeld_coefficient_mJ_per_K2_per_mol_of_atoms": 1.27, "density_g_per_cm3": 11.51, "volume_Å3_per_atom": 11.05, "magnetic_order": "ferromagnetic", "kind_of_order_is_decided_in_this_method": true, "net_moment_μB_per_formula_unit": 6.6, "formation_energy_with_spin_orbit_eV_per_atom": -0.135, "band_gap_with_spin_orbit_eV": 0.0, "states_at_fermi_level_with_spin_orbit_per_eV_per_atom": 0.57, "dimensions_of_bonding": 3, "is_polar": false, "nearest_neighbours_Å": {"Co–N": 1.88, "Fe–N": 1.95, "Fe–Pt": 2.66}, "neighbours": {"Fe": "2 N at 1.95 Å (180° apart), 4 Pt at 2.66 Å and 8 Co at 2.71 Å", "Co": "2 N at 1.88 Å (180° apart), 4 Co at 2.66 Å, 4 Fe at 2.71 Å and 4 Pt at 2.71 Å", "Pt": "4 Fe at 2.66 Å and 8 Co at 2.71 Å [cuboctahedron]", "N": "4 Co at 1.88 Å and 2 Fe at 1.95 Å [NCo₄Fe₂ octahedron]"}, "shortest_distances_of_other_pairs_Å": {"Fe–Fe": 3.76, "Pt–Pt": 3.76}, "lowest_mixture_of_other_formulas": [{"formula": "FeCo", "space_group": "Pm-3m", "share_of_atoms": 0.267, "formation_energy_eV_per_atom": -0.219, "structure_is_from": "the Materials Project"}, {"formula": "Co3Pt", "space_group": "P6_3/mmc", "share_of_atoms": 0.267, "formation_energy_eV_per_atom": -0.117, "structure_is_from": "the Materials Project"}, {"formula": "FeCoPt2", "space_group": "P4/mmm", "share_of_atoms": 0.267, "formation_energy_eV_per_atom": -0.293, "structure_is_from": "OQMD"}, {"formula": "N2", "space_group": "Pa-3", "share_of_atoms": 0.2, "formation_energy_eV_per_atom": -0.016, "structure_is_from": "the Materials Project"}], "energy_above_that_mixture_meV_per_atom": 26}, "structure": {"cell": {"a": 3.764, "c": 3.899}, "sites": [["Fe", "1a", 0, 0, 0], ["Co", "2e", 0, 0.5, 0.5], ["Pt", "1c", 0.5, 0.5, 0], ["N", "1b", 0, 0, 0.5]], "relaxed_in": "r²SCAN", "before_relaxation": {"source": "a calculated one from the Alexandria database", "space_group": "P4/mmm", "cell": {"a": 3.798, "c": 3.88}, "sites": [["Fe", "1a", 0, 0, 0], ["Co", "2e", 0, 0.5, 0.5], ["Pt", "1c", 0.5, 0.5, 0], ["N", "1b", 0, 0, 0.5]]}}, "notes_on_the_results": {"notes": ["The formation energy is relative to ferromagnetic bcc Fe, ferromagnetic fcc Co (lower in r²SCAN than its usual form), fcc Pt and N₂ molecules."]}, "run_times": {"relaxation_and_ground_state": ["The learned potential PET-OMat, first guess at the structure, which DFT may not use (5 atoms): 14 s on 4 vCPUs (Intel Xeon).", "Our DFT code, r²SCAN single point, 16 runs: from 6 s (5 atoms, 588 k-points, light settings) to 62 s (10 atoms, 810 k-points, spin-polarised) on 4 vCPUs (Intel Xeon), summing to 4.4 min.", "Our DFT code, r²SCAN single point, 2 runs (spin-polarised, light settings): 12 s (10 atoms, 300 k-points) and 20 s (20 atoms, 256 k-points) on 16 vCPUs (Intel Xeon).", "Our DFT code, r²SCAN relaxation, 2 runs (5 atoms, 686 k-points, spin-polarised): 14 s (5 steps) and 21 s (6 steps) on 4 vCPUs (Intel Xeon).", "Our DFT code, r²SCAN relaxation, 2 runs (spin-polarised): 11 s (5 atoms, 1,568 k-points, 5 steps) and 14 s (10 atoms, 384 k-points, 6 steps) on 16 vCPUs (Intel Xeon).", "Our DFT code, r²SCAN single point with band energies (5 atoms, 1,568 k-points, bands at 343 k-points, spin-polarised): 9 s on 16 vCPUs (Intel Xeon).", "Our DFT code, r²SCAN single point with density of states (5 atoms, 384 k-points, 3,072-point k-mesh for the density of states, spin-polarised): 18 s on 4 vCPUs (Intel Xeon).", "Our DFT code, r²SCAN+SOC single point with density of states (5 atoms, 384 k-points, 3,072-point k-mesh for the density of states): 13 s on 16 vCPUs (Intel Xeon).", "Together these used 43 vCPU-minutes."]}}